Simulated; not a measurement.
{"formula": "KZn4(BO3)3", "space_group": "P2/c", "property": "an insulator's optical gap, which is its quasiparticle gap less the exciton's binding", "method": {"name": "G₀W₀ with the Bethe–Salpeter equation, starting from the crystal as relaxed in r²SCAN", "program": "dft", "as_run": ["Optical gap by G₀W₀ and the Bethe–Salpeter equation, in the DFT code, from r²SCAN's states on its structure from r²SCAN. Spin–orbit coupling, phonons and the ions' screening are left out. G₀W₀'s gap includes the effect of the self-energy's off-diagonal terms."], "by_quantity": ["optical gap: G₀W₀ and the Bethe–Salpeter equation, for the lowest exciton, which may be dark or indirect; estimated for the indirect exciton, with the direct one at 5.41 eV"], "in_general": "The lowest singlet exciton's binding energy is taken off G₀W₀'s gap from r²SCAN. Spin–orbit coupling, phonons and the ions' screening are left out. The result missed 45 measured optical gaps above 3 eV by 0.4 eV on average, against HSE06's 0.8. It averaged 0.3 eV too low above 5 eV. Those tests extrapolated the basis, where this calculation takes the DFT code's correction for it, and their errors needn't hold where compact d or f levels form a band edge. None of these tests had the self-energy's off-diagonal terms. The DFT code calculates the quasiparticle levels and solves the equation. Our own scripts extrapolate both in k-points, apply the DFT code's correction for the incomplete basis and the effect of its off-diagonal terms, subtract the binding from the gap, and use the Wannier–Mott formula for an exciton that is too wide.", "caveats": ["No parameter was fitted to measurement, but r²SCAN is G₀W₀'s usual start here because it came nearest to measured gaps in tests, which may have included this crystal."]}, "caution": "Some of these results are doubtful; see the notes after them.", "values": {"optical_gap_by_G₀W₀_and_the_Bethe–Salpeter_equation_in_eV": "5.36 (estimated for the indirect exciton, with the direct one at 5.41 eV)", "energy_of_the_lowest_direct_exciton_by_G₀W₀_and_the_Bethe–Salpeter_equation_in_eV": 5.41, "excess_of_the_least_direct_gap_over_the_band_gap_by_G₀W₀_before_the_exciton_in_eV": 0.06, "binding_energy_of_the_exciton_that_the_optical_gap_counts_in_eV": 0.71, "band_gap_by_G₀W₀_before_the_exciton_in_eV": 6.07, "is_found_to_have_a_dark_or_weak_lowest_exciton_with_no_bright_line_within_0.4_eV_(counted_as_no_if_its_brightness_isn't_calculated)": false}, "structure": {"cell": {"a": 6.891, "b": 4.99, "c": 12.508, "beta": 92.81}, "sites": [["K", "2e", 0, 0.2012, 0.25], ["Zn", "4g", 0.208, 0.337, 0.5601], ["Zn", "4g", 0.4881, 0.1515, 0.1231], ["B", "2f", 0.5, 0.6557, 0.25], ["B", "4g", 0.1868, 0.1507, 0.9502], ["O", "2f", 0.5, 0.3793, 0.25], ["O", "4g", 0.039, 0.2497, 0.8882], ["O", "4g", 0.2576, 0.1091, 0.4337], ["O", "4g", 0.2742, 0.2943, 0.0347], ["O", "4g", 0.4072, 0.2066, 0.6674]], "relaxed_in": "r²SCAN", "starting_structure": "a measured one from the Crystallography Open Database"}, "notes_on_the_results": {"notes": ["Optical gap by G₀W₀ and the Bethe–Salpeter equation, in the DFT code, from r²SCAN's states on its structure from r²SCAN. Spin–orbit coupling, phonons and the ions' screening are left out. G₀W₀'s gap includes the effect of the self-energy's off-diagonal terms.", "Band gap by G₀W₀: 6.07 eV, indirect, from the zone-boundary point k = (0.5, 0.5, 0) to Γ. The least direct gap is 6.12 eV, at Γ. Other k-points, in another valley or along a flat band, lie so near an edge in energy that whether the gap is direct is too close to tell. Taken at face value, the valence band is about as high at the zone-boundary point k = (0.5, 0.5, −0.5) as at the zone-boundary point k = (0.5, 0.5, 0). In r²SCAN the valence-band top is at the zone-boundary point k = (0.5, 0.5, −0.5), where G₀W₀'s band is too near its own top to tell which is higher. Here k is in the reciprocal axes of the conventional cell. The band gap includes +0.66 eV from the DFT code's correction for its incomplete basis, and −0.06 eV from the self-energy's off-diagonal terms, which let the bands mix. The exciton's binding energy is calculated without either.", "On r²SCAN's bands, all moved by one shift, the equation binds the lowest singlet exciton by 0.75 eV below the least direct gap, with an electronic permittivity of 2.58 in the random-phase approximation, after numerical corrections to the 0.83 and 0.77 eV that meshes of 24 and 48 k-points give. On G₀W₀'s own levels, by a run on a coarse mesh, that becomes 0.71 eV.", "The lowest singlet is dark, with an oscillator strength under 0.0001 per nm³. It sets the optical gap all the same, since it can still absorb a little, by itself or with a phonon. The first bright line lies about 393 meV above it.", "Optical gap: 5.36 eV, with a numerical error of about 0.27 eV. That error's share from the basis isn't measured for this crystal, but is taken as 40% of G₀W₀'s correction for it, and at least 0.25 eV. The optical gap is an estimate of the indirect exciton's energy. Only the direct exciton is calculated, which lies at 5.41 eV, and the indirect one is taken to be bound as strongly. A compact exciton gains less from an indirect gap, so the real edge may lie somewhat higher. Light makes an indirect exciton only with a phonon, so absorption begins weakly.", "Where r²SCAN mixes Zn's filled 3d levels into the valence top, the off-diagonal terms can undo part of that and raise the top, though no second code has checked by how much. Any remark on the bands' order is for the states before they mix.", "The compact d levels of Zn converge very slowly with the basis in GW, so where they form a band edge, the gap rests on the DFT code's correction for that basis, and may be off by a few tenths of an eV. But its accuracy isn't established for Zn, where the error may be larger.", "The self-energy's off-diagonal terms, which G₀W₀ usually leaves out, are included here. They change its band gap by −0.06 eV, and that figure may be off by an amount that isn't measured for this crystal."], "on_the_method": {"caveats": ["The optical gap is an estimate of the indirect exciton's energy.", "The compact d levels of Zn converge very slowly with the basis in GW, so where they form a band edge, the gap rests on the DFT code's correction for that basis, and may be off by a few tenths of an eV. But its accuracy isn't established for Zn, where the error may be larger.", "The self-energy's off-diagonal terms, which G₀W₀ usually leaves out, are included here. They change its band gap by −0.06 eV, and that figure may be off by an amount that isn't measured for this crystal."], "uncertainty_of_the_calculation": {"optical gap": "0.27 eV"}}}, "run_times": {"this_calculation": ["G₀W₀@r²SCAN quasiparticle energies with their ground state, 2 runs (34 atoms, 1,096 bands, 100 eV screening cutoff): 18 s (8 k-points) and 34 s (16 k-points) on 16 vCPUs (AMD EPYC).", "G₀W₀@r²SCAN quasiparticle energies without the basis correction, with their ground state (34 atoms, 16 k-points, 1,096 bands, 100 eV screening cutoff): 2.6 min on 4 vCPUs (Intel Xeon).", "G₀W₀@r²SCAN quasiparticle energies with the basis correction, with their ground state (34 atoms, 16 k-points, 672 bands, 100 eV screening cutoff): 2.9 min on 4 vCPUs (Intel Xeon).", "G₀W₀@r²SCAN quasiparticle energies with the basis correction and off-diagonal terms, with their ground state (34 atoms, 16 k-points, 672 bands, 100 eV screening cutoff): 5.2 min on 4 vCPUs (Intel Xeon).", "r²SCAN single point with band energies, 3 runs (34 atoms): from 5 s (24 k-points, bands at 6 k-points) to 14 s (96 k-points, bands at 53 k-points) on 16 vCPUs (AMD EPYC), summing to 29 s.", "r²SCAN DFPT permittivity and Born charges with their ground state (34 atoms, 32 k-points): 2.4 min on 16 vCPUs (AMD EPYC).", "BSE@r²SCAN singlet and triplet excitons with their ground state and RPA screening, 3 runs (34 atoms, 37 valence and 6 conduction bands, 345 empty bands in the screening, 50 eV screening cutoff): from 1.8 min (24 k-points) to 5.2 min (48 k-points) on 16 vCPUs (AMD EPYC), summing to 8.9 min.", "BSE@r²SCAN singlet and triplet excitons with their ground state and RPA screening (34 atoms, 24 k-points, 75 valence and 17 conduction bands, 1,126 empty bands in the screening, 110 eV screening cutoff): 22 min on 32 vCPUs (Intel Xeon).", "BSE@G₀W₀@r²SCAN singlet exciton with its quasiparticle energies and ground state (34 atoms, 24 k-points, 37 valence and 6 conduction bands, 976 empty bands in the screening, 100 eV screening cutoff): 59 min on 16 vCPUs (Intel Xeon).", "Together these used 31 vCPU-hours."]}}